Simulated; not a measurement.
{"formula": "C6H4F2", "space_group": "P2_1/c", "property": "Bader charges", "method": {"name": "r²SCAN+rVV10, with Bader's analysis of the density", "program": "our DFT code", "known_error": "In our tests on over 100 crystals, our DFT code's and VASP's mean charges of an element differed by 0.01 e in the median, and by about 0.3 e at most, in perchlorates, where our DFT code's match a calculation with all the electrons."}, "notes": ["Sites are numbered by element in the order of the structure's list, and are given only where an element's atoms differ by 0.05 e or more.", "A Bader charge is not an oxidation state: in a salt it's usually smaller, and in an alloy it also counts how the atoms share the space.", "Our own script averages the atoms' charges, and gives any maximum of the density on a bond between two like atoms of a non-metal or metalloid to those atoms.", "The remaining notes are on the crystal's structure and ground state.", "In a crystal of molecules, the gap in r²SCAN+rVV10 was typically 35 to 45% narrower than by G₀W₀ in our tests."], "structure": {"cell": {"a": 7.273, "b": 5.77, "c": 12.164, "beta": 112.54}, "sites": [["C", "4e", 0.1582, 0.1676, 0.1683], ["C", "4e", 0.1708, 0.1932, 0.2849], ["C", "4e", 0.2304, 0.5314, 0.6341], ["C", "4e", 0.2552, 0.017, 0.3651], ["C", "4e", 0.316, 0.7081, 0.7157], ["C", "4e", 0.3267, 0.682, 0.831], ["H", "4e", 0.0926, 0.1954, 0.6044], ["H", "4e", 0.116, 0.1538, 0.8141], ["H", "4e", 0.2231, 0.549, 0.5439], ["H", "4e", 0.3742, 0.6358, 0.1915], ["F", "4e", 0.2661, 0.0323, 0.4779], ["F", "4e", 0.4036, 0.6508, 0.4123]], "relaxed_in": "r²SCAN+rVV10", "starting_structure": "a measured one from the Crystallography Open Database"}, "values": {"mean_charges_e": {"C": 0.17, "H": 0.09, "F": -0.68}, "charges_of_unlike_sites_e": {"C1": -0.03, "C2": 0.01, "C3": -0.01, "C4": 0.51, "C5": 0.01, "C6": 0.53}, "mean_basin_volumes_Å3": {"C": 10.4, "H": 6.2, "F": 15.3}}, "ground_state": {"method": "r²SCAN+rVV10", "program": "our DFT code", "energy_above_hull_meV_per_atom": 263, "magnetic_order": "none"}, "notes_on_the_results": {"notes": ["The remaining notes are on the crystal's structure and ground state.", "Its volume ends 7% smaller than in the measured structure from which it began. The calculation leaves out thermal and zero-point expansion.", "Another structure of this formula, in space group C2/c, made of separate C₆H₄F₂ molecules whose atoms are bonded differently, lies 11 meV per atom below the crystal."]}, "run_times": {"this_property": ["Our DFT code, r²SCAN+rVV10 single point with Bader charges (48 atoms, 80 k-points): 24 s on 16 vCPUs (Intel Xeon)."]}}